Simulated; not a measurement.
{"formula": "TiP2O7", "space_group": "Pa-3", "property": "point defect", "of": {"defect": "O vacancy", "site": ["O", "24d", 0.0583, 0.7129, 0.4147]}, "method": {"name": "r²SCAN supercell at one k-point, searched from several starting structures in PBEsol, corrected for its size, and set against HSE06's band edges", "program": "VASP 6.6.1, with our DFT code for the band edges and the permittivity, and pydefect 0.10.1 for the correction", "known_error": "Seven anion vacancies' levels were 0.6 eV from measured ones on average; formation energies were 0.5 eV off for Schottky and Frenkel pairs, nearly all in halides, and a like calculation of neutral oxygen vacancies was 0.8 eV off."}, "notes": ["Only the nearest neighbours are listed, so longer bonds may be left out.", "The remaining notes are on the crystal's structure and ground state.", "A real form can lie above another if it is made at high pressure or temperature. DFT can also misrank two forms, as r²SCAN puts rutile above anatase, and hcp Co above bcc.", "In a wide-gap oxide of Ti, V, Nb, Ta, Mo or W, the gap in r²SCAN is typically 0 to 15% below the measured edge of absorption, by our tests."], "caution": "Some of these results are doubtful; see the notes after them.", "structure": {"cell": {"a": 8.142}, "sites": [["Ti", "4a", 0, 0, 0], ["P", "8c", 0.3883, 0.3883, 0.3883], ["O", "4b", 0.5, 0.5, 0.5], ["O", "24d", 0.0583, 0.7129, 0.4147]], "relaxed_in": "r²SCAN", "starting_structure": "a calculated one from the Materials Project"}, "values": {"stable_charges": null, "transition_levels": null, "formation_energy_with_fermi_level_at_valence_band_top_eV": null, "formation_energy_with_fermi_level_in_mid_gap_eV": null}, "ground_state": {"method": "r²SCAN", "program": "our DFT code", "energy_above_hull_meV_per_atom": 26, "magnetic_order": "none"}, "notes_on_the_results": {"notes": ["Charges from +2 to 0 were calculated, in a supercell of 80 atoms whose images lie 11.5 Å apart. There, at one mean-value k-point, away from Γ, VASP relaxed six defect structures with PBEsol, and then, with r²SCAN, the best at each charge that the defect held. A relaxation stops, often at its first step in the second functional, once it is predicted to gain under 4 meV more in the first or 8 meV in the second, and that gain is counted. One that runs out of steps may have up to 50 meV left. The size correction (after Kumagai and Oba) uses a static permittivity of 13.7. Of two sites it is on the one that is lowest at a charge of +2, by 0.92 eV in PBEsol. Its other charges were started only there, and on another site its levels may differ.", "The band edges are HSE06's, by our DFT code, 4.6 eV apart. Aligned by the mean electrostatic potential, HSE06's valence-band top lies 0.81 eV below r²SCAN's, and its conduction-band bottom 0.48 eV above r²SCAN's, whose gap is 3.27 eV with the supercell's settings. Unless it is said below, a deep level stays put while those edges move, so its depth changes by that edge's shift.", "The defect's levels aren't settled, since the perfect crystal itself gains by the distortion that the defect sets off.", "What follows is what came out all the same, and none of it is settled. Started from the distortion around one of the defect's states, the perfect supercell falls by 0.38 eV in PBEsol, and each state's energy may hold a gain of that kind. As the Fermi level rises through the gap, the defect's charge goes from +2 to +1, then 0. (+2/+1) lies 2.55 eV above the valence-band top and 2.01 eV below the conduction-band bottom. (+1/0) lies 2.59 eV above the valence-band top and 1.97 eV below the conduction-band bottom.", "At a charge of +2, its nearest P (at first 1.51 Å away) moves about 0.7 Å outwards. At a charge of +1, with one unpaired electron and 44% of the atoms' spin on one P, one P atom nearby moves 1.0 Å away from the site, and then has 3 O at 1.51 to 1.60 Å. At a charge of 0, its nearest P (at first 1.51 Å away) moves about 0.3 Å inwards.", "Formation energy, not settled: 0.27 eV with the Fermi level in mid-gap (−4.29 eV at the valence-band top and 0.85 eV at the conduction-band bottom), under the conditions of growth that favour the defect most, with a chemical potential, counted from the element at 0 K, of −3.27 eV for O, in equilibrium with elemental P and solid Ti₂O(PO₄)₂ (structure by analogy). Under the conditions that favour it least, it costs 2.17 eV more. Where the energy is below zero, the defect would form until it had moved the Fermi level.", "At a charge of +1 the defect can capture a hole from the valence-band top, which frees 2.55 eV. Its luminescence isn't settled, since its levels aren't, so these numbers are only for information. The atoms then move, by 4.0 amu^½ Å in mass-weighted distance, and give 1.87 eV to phonons, so the emission peaks at 0.67 eV. Of that relaxation, 0.40 eV is the correction for the cell's size, mostly for the ions' polarisation beyond it. The motion and its forces are only those within the cell. By the forces that set off that motion, the phonons' mean energy is 58 meV, and so the Huang–Rhys factor is 32. That makes the band 0.78 eV wide at half its height in the cold, and 0.87 eV at 300 K. The two states' parabolas cross 0.06 eV up, which is the classical barrier to capture without light. Any error in HSE06's gap passes into these energies.", "No run was made at a negative charge, since the search stops where PBEsol shows no level of the defect's own for more electrons, so such a state isn't ruled out.", "The remaining notes are on the crystal's structure and ground state.", "The crystal lies 26 meV per atom above another structure of this formula, one built by analogy with a form of TiAs₂O₇, in space group P2_1/c."]}, "run_times": {"this_property": ["Our DFT code, r²SCAN single point (40 atoms, 3×3×3 k-mesh): 10 s on 4 vCPUs (AMD EPYC).", "Our DFT code, HSE06 single point with band energies (40 atoms, 3×3×3 k-mesh, bands at 2 k-points): 99 s on 16 vCPUs (AMD EPYC).", "Our DFT code, r²SCAN single point with band energies (40 atoms, 32 k-points, bands at 4 k-points): 19 s on 4 vCPUs (AMD EPYC).", "Our DFT code, r²SCAN DFPT Γ-point phonons, permittivity and Born charges with their ground state (40 atoms, 3×3×3 k-mesh, further k-points of its own for the field's response): 97 s on 16 vCPUs (AMD EPYC).", "pydefect, finite-size charge corrections, 9 runs: 2 to 3 s each on 4 vCPUs (AMD EPYC), summing to 20 s.", "Its runs, timed or not, include those on the perfect crystal, and any on an element, but not those behind its hull of competing phases."]}}